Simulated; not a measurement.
{"film": "amorphous InGaZnO₄ of low density (5.24 g/cm³)", "defect": "one added H", "series": "Added H atoms in amorphous InGaZnO₄ of low density (5.24 g/cm³), from site to site", "method": "Plane-wave PAW DFT in our DFT code, at the one k-point (¼, ¼, ¼) and at the film's own fixed lattice. r²SCAN found the structures, with the middle of a smooth cutoff at 330 eV in the searches and then at 540 eV. HSE06, DD-PBE0 and HISS are single points at those structures, at 510 eV. DD-PBE0 has 1/ε∞ = 0.307 of exact exchange, by the film's calculated ε∞, and HISS is a double range-separated hybrid. An even number of electrons was relaxed without spin, and then tested for a lower magnetic state in r²SCAN, but in the hybrids only at saddles with a narrow gap. \"HSE06, relaxed\" is no single point, but has each structure converged again in HSE06. At each charge DFT relaxed starting structures about the site, and for a full shell that stayed there a learned potential proposed more. The lowest form at the site was taken, which needn't be the lowest in the cell. Where hops were searched, it then settled, step by step, into any lower minimum that it reaches with its electrons kept, either over less than 0.2 eV or, if that minimum is no hop away, by a way no higher than its lowest hop. Values are for the settled form unless they say otherwise. H was searched throughout one sphere, of radius 3.5 Å about an O, so its forms lie at different places. At +1 it's a hydroxyl. At −1 it was searched as H⁻ on metal, and separately as a hydroxyl beside two electrons that metals trap within 4.2 Å of the H, and a level takes the lower of those in each method unless it says otherwise. That second search mostly began by drawing two metals together as the O between them made way. It had no learned potential, hops or settling, so how fast its form arises is unknown, and charge 0 wasn't started from it. A formation energy has the Fermi level at the conduction edge, counts O from ½O₂ and H from ½H₂ at rest, and has Kumagai and Oba's correction for a charge's images. A level (q/q′) is the Fermi level at which those charges tie. Levels are counted from the same method's conduction edge in the perfect cell, with its atoms at rest, so a negative one is in the gap and a positive one in the band. That edge is at Γ, from a 2×2×2 mesh. Electrons that spread over more than a quarter of the atoms are the band's, and give no value. Atoms' shares and charges, lengths and harmonic wavenumbers are r²SCAN's. A free energy adds the ideal gas and three modes for each atom that comes or goes, and no other change in the film's vibrations or edges. To see whether the glass itself had relaxed, each full shell's form was undone, with any missing O put back in the best of up to 25 holes. A form one hop away wasn't, and may include such a gain. It's the end of one of the lowest few hops, and others may end lower. In, Ga and Zn count as bonded to O within 2.65, 2.35 and 2.5 Å, and to H within 2.45, 2.2 and 2.25. A bond to O is broken or made if it passes that by 0.15 Å on both sides. Coordinates are in Å from the O, the vacant site, the H or the middle of two H.", "film's_making": "The film is modelled by 8 cubic, periodic and stoichiometric cells of 168 atoms, with no surface and no hydrogen of their own. A learned potential cooled each from a melt, at 10 K/ps from 1,900 to 700 K, in a swollen box that it then released, which left it less dense, with wider voids. r²SCAN relaxed the cells to zero pressure, though a cube keeps a shear stress of about 1 GPa, and aged them: it put a vacancy (neutral, and +2) or a proton at each O, or a hydride beside each metal atom, relaxed, undid that and relaxed again, and kept any form that was over 0.04 eV lower with no O–O or metal–metal bond. A wider search can still find lower ones. A sputtered or ALD film isn't made so, and its structure may differ.", "known_errors": "At 34 sites r²SCAN's search was repeated with twice the effort and another seed. Of their 60 forms, 49 kept their energy within 0.05 eV. Seven came out lower, by up to 0.4 eV (about 30% of r²SCAN's gap), and four higher, by up to 0.75. Forms in five compositions were relaxed again in cells eight times as large, in r²SCAN at the lower cutoff and with no new search. Some bare vacancies then gave their electrons to the band, and fell by 0.4 to 1.5 eV (30% of r²SCAN's gap or more), so the small cell can hold forms that a film wouldn't. They were all three neutral ones whose filled level lay within 0.3 eV of the conduction edge, three of 13 from there to 0.7, and seven of nine at +1 within 0.6, but none of 13 deeper forms. With electrons kept at the defect, 39 levels moved by 0.05 eV (root mean square; 4% of that gap), and 81 formation energies by 0.06, but 20 others, in which more than five atoms move over 0.5 Å, by 0.18 (15%). At the same structures, 16 r²SCAN levels differed in VASP by 0.04 eV, and 40 formation energies by 0.07 (root mean squares; 3 and 5% of the gap). From each method's conduction edge, 29 levels lay on average 0.57 eV higher in r²SCAN than in the RPA with G₀W₀'s edge, and 0.40 higher in HSE06 (19 and 14% of G₀W₀'s gap). DD-PBE0's and HISS's differed from the RPA's by 2 and 5% of it (root mean squares), though their gaps are 17% wider. Those tests were made before the hydroxyl was searched at −1. With about twice the starts its energy stayed within 0.05 eV at 17 of 24 sites, fell at six, by up to 0.3 eV (about 25% of r²SCAN's gap), and rose at one, by 0.4. A site then also starts from the whole cell's other minima, which lowered about one in eight, by a median of 0.3 eV and up to 1.2. Others may be missed by as much. In cells eight times as large, 20 forms with two electrons trapped beside one H were relaxed again too. Five of the nine whose filled level lay over r²SCAN's conduction edge or within 0.3 eV of it gave them to the band, but none of 11 deeper ones. With their electrons kept, their levels moved by 0.05 eV (root mean square; 3% of r²SCAN's gap). With the hydroxyl, 13 r²SCAN levels differed in VASP by 0.02 eV (2% of the gap), and 11 lay on average 0.57 eV over the RPA's, HSE06's 0.36 over, DD-PBE0's 0.04 under and HISS's 0.06 over (19, 12, 1 and 2% of G₀W₀'s gap). The correction for images puts its whole charge at the H, which by a model of two point charges lowers its level by about 0.02 eV.", "lab_check": "We found no measured thermodynamic level or formation energy of this defect in an amorphous film, so those and their trends with composition are unchecked. r²SCAN and HSE06 make H a shallow donor in crystalline ZnO, In₂O₃ and β-Ga₂O₃, as H or muonium is observed to be, while DD-PBE0 and HISS put its (+1/−1) level 0.3 eV under β-Ga₂O₃'s conduction edge. In dense amorphous InGaZnO₄ each method makes the lowest H⁺ stabler than the lowest H⁻ up to the conduction edge, in all eight cells, and in HSE06 no neutral atom was stable at any of 58 sites, as measured carriers and muons imply. A hydroxyl beside two trapped electrons, which was searched after that check, is stabler than the cell's lowest H⁺ at the edge in one of them in DD-PBE0 and HISS, and in none in r²SCAN or HSE06. With no bar set, H⁻'s filled level there (at the 50 or so sites where it stood out from the valence band) was on average 27% shallower in HSE06 than a measured state that grows with H but may be OH's, and 3 to 6% deeper in HISS and DD-PBE0. Five of hydrogen's harmonic wavenumbers in crystalline ZnO and In₂O₃ were 5.3% from measured ones in r²SCAN (root mean square, with the stretches' anharmonicity taken out), which just misses our bar of 5%. HSE06's gap of amorphous InGaZnO₄ is 21% under measured ones, and DD-PBE0's and HISS's are 8 to 9% over.", "cell": {"atoms": "In24 Ga24 Zn24 O96", "side_Å": 13.34, "film's_density_g/cm³": 5.24}, "site": "cell 8, site 117, an O that was chosen at random, apart from its cell's others", "cell's_gap_eV": {"r²SCAN": 1.46, "HSE06": 2.59, "DD-PBE0": 3.84, "HISS": 3.47, "HSE06, relaxed": 2.65}, "calculated_static_permittivity_in_the_correction": 10.0, "charges": [{"charge": "+1", "starting_structures": "51, of which 12 went to another place or bonding", "hydrogen_is": "a hydroxyl", "hydrogen": [{"nearest_O_Å": 0.968, "next_O_Å": 2.32, "between_those_O_Å": 3.28, "nearest_O's_metals": "Zn at 1.91 Å (3 O), Zn at 1.95 Å (4 O)", "Bader_charge_e": 0.6}], "from_the_chosen_site_Å": 3.52, "film's_change": {"furthest_move": "Zn by 2.46 Å", "move_over_0.5_Å": "3 Zn and 7 O", "bonds_broken": "2 In–O and 4 Zn–O", "bonds_made": "1 In–O, 2 Ga–O and 1 Zn–O"}, "atoms_within_3.5_Å_xyz": "H 0.00 0.00 0.00; O -0.59 -0.06 -0.76; O 1.68 0.24 1.58; Zn 0.27 -0.40 -2.43; Zn -2.20 -1.17 -0.66; O -1.07 -0.40 2.52; O -1.50 -2.60 0.67; Ga -0.82 -2.20 2.33; Zn -2.74 0.32 2.00; In 0.50 0.68 3.31", "H's_wavenumbers_cm⁻¹": [3688, 929, 595], "formation_energy_eV": {"r²SCAN": -1.32, "HSE06": -1.13, "DD-PBE0": -0.61, "HISS": -0.79, "HSE06, relaxed": -1.08}, "of_which_the_images'_correction_in_r²SCAN_eV": 0.1}, {"charge": "0", "searched_without": "any start from the hydroxyl beside trapped electrons, which with one electron may be a form too, and the lowest", "starting_structures": "2, of which 1 trapped their charge elsewhere in the film and 1 gave electrons to the conduction band", "no_form": "r²SCAN found none here, and the hybrids weren't tried."}, {"charge": "−1", "searched_as": "H⁻ on metal", "starting_structures": "45, of which 11 went to another place or bonding", "hydrogen_is": "H on metal", "hydrogen": [{"nearest_O_Å": 2.617, "its_metals": "In at 1.85 Å (4 O), In at 2.12 Å (5 O)", "Bader_charge_e": -0.45}], "from_the_chosen_site_Å": 2.44, "film's_change": {"furthest_move": "O by 0.78 Å", "move_over_0.5_Å": "2 O", "bonds_broken": "1 In–O and 1 Zn–O", "bonds_made": "1 In–O and 1 Zn–O"}, "atoms_within_3.5_Å_xyz": "H 0.00 0.00 0.00; In -1.25 -0.45 -1.29; In 1.59 -0.56 1.28; O 2.20 -1.21 -0.72; O 0.44 0.65 2.52; O 0.14 0.01 -2.80; O -2.85 -0.32 0.07; Ga 1.89 -0.39 -2.37; O -0.98 -2.49 -1.67; O 2.86 1.34 0.67; Zn 0.10 2.45 2.19; O -1.56 -1.86 2.35; Zn -0.98 -0.23 3.30", "H's_wavenumbers_cm⁻¹": [1427, 745, 518], "highest_filled_Kohn–Sham_level_with_over_8%_on_H,_where_near_or_over_the_valence_edge_eV": {"HSE06": -2.1, "DD-PBE0": -3.33, "HISS": -2.93, "HSE06, relaxed": -2.12}, "formation_energy_eV": {"r²SCAN": 0.84, "HSE06": 0.82, "DD-PBE0": 0.32, "HISS": 0.55, "HSE06, relaxed": 0.79}, "of_which_the_images'_correction_in_r²SCAN_eV": 0.12, "to_add_for_a_free_energy_eV": {"for its H, against 0.05 bar of H₂": {"100 °C": 0.28}}}, {"charge": "−1", "searched_as": "a hydroxyl beside two trapped electrons", "starting_structures": "97, of which 29 went to another place or bonding, 28 gave electrons to the conduction band and 6 trapped their charge elsewhere in the film", "hydrogen_is": "a hydroxyl", "hydrogen": [{"nearest_O_Å": 0.974, "next_O_Å": 1.95, "between_those_O_Å": 2.61, "nearest_O's_metals": "In at 2.12 Å (6 O), In at 2.22 Å (5 O)", "Bader_charge_e": 0.58}], "trapped_electrons": {"of_the_highest_filled_level": "In with 4 O has 18% (and gains 0.61 e), Ga with 3 O has 17% (and gains 0.58 e)", "closest_of_those_metals": "In–Ga at 2.70 Å, against 3.48 in the perfect film"}, "from_the_chosen_site_Å": 1.87, "film's_change": {"furthest_move": "O by 2.78 Å", "move_over_0.5_Å": "3 O and 1 Zn", "bonds_broken": "1 In–O, 1 Ga–O and 2 Zn–O", "bonds_made": "3 In–O and 2 Zn–O"}, "atoms_within_3.5_Å_xyz": "H 0.00 0.00 0.00; O 0.78 -0.09 -0.57; O -1.72 -0.81 -0.43; In -0.52 -1.02 -2.12; In 2.26 -0.84 0.76; O -1.58 1.74 1.01; Zn 0.59 1.97 1.57; O 1.26 0.34 2.28; Zn -2.57 1.05 -0.52; Ga -2.08 -2.24 0.72; Zn -2.32 0.57 2.39", "H's_wavenumbers_cm⁻¹": [3579, 1061, 679], "trapped_electrons'_Kohn–Sham_level_eV": {"r²SCAN": -0.66, "HSE06": -1.33, "DD-PBE0": -2.43, "HISS": -1.89, "HSE06, relaxed": -1.42}, "formation_energy_eV": {"r²SCAN": 0.31, "HSE06": 0.2, "DD-PBE0": -0.18, "HISS": 0.19, "HSE06, relaxed": 0.14}, "of_which_the_images'_correction_in_r²SCAN_eV": 0.11, "to_add_for_a_free_energy_eV": {"for its H, against 0.05 bar of H₂": {"100 °C": 0.45}}, "relaxed_at_+1,_in_r²SCAN_at_the_lower_cutoff": {"over_the_form_given_at_+1_eV": 0.66, "film's_furthest_atom_from_its_first_place_Å": 1.85}}], "level_(+1/−1)_from_the_conduction_edge_eV": {"r²SCAN": 0.81, "HSE06": 0.66, "DD-PBE0": 0.21, "HISS": 0.49, "HSE06, relaxed": 0.61}, "that_level_with_each_form_at_−1_eV": {"searched as H⁻ on metal": {"r²SCAN": 1.08, "HSE06": 0.97, "DD-PBE0": 0.47, "HISS": 0.67, "HSE06, relaxed": 0.93}, "searched as a hydroxyl beside two trapped electrons": {"r²SCAN": 0.81, "HSE06": 0.66, "DD-PBE0": 0.21, "HISS": 0.49, "HSE06, relaxed": 0.61}}, "stable_charge_at_the_conduction_edge,_before_any_hop": {"r²SCAN": "+1", "HSE06": "+1", "DD-PBE0": "+1", "HISS": "+1", "HSE06, relaxed": "+1"}, "those_methods_agree_on_it": true, "repeats": [{"method": "r²SCAN in VASP 6.6.1, with its usual PAW potentials (In_d, Ga_d, Zn, O and H), at 600 eV and at the same k-point and structures. Where a filled level lies within 0.5 eV of the conduction edge, the lower of a singlet and a triplet is taken. A charged cell's PBEsol start warns of BRMIX, as it begins from neutral atoms. The gases, the alignment, the gap and the edge are VASP's own, the last two from a run at Γ alone.", "cell's_gap_eV": 1.43, "formation_energy_by_charge,_with_the_first_form_at_−1_eV": {"+1": -1.35, "−1": 0.82}, "level_(+1/−1)_with_the_first_form_at_−1,_from_the_conduction_edge_eV": 1.09}], "notes": ["At charge +1, it settled outside the places or the bonding that were searched, and the values are for where it went.", "At charge +1, the film doesn't go back once the defect is undone, but in r²SCAN stays 0.90 eV over where it began.", "In the second form at −1, the film doesn't go back once the defect is undone, but in r²SCAN stays 0.45 eV over where it began."], "note_on_the_runs": "A run of rough relaxations has up to four, with the time of all and the steps of the longest.", "run_times": ["rough r²SCAN relaxations of a search, in our DFT code, 32 runs (168 to 169 atoms): 48 to 528 s each on 8 vCPUs (AMD EPYC, Intel Xeon).", "relaxations with a learned potential, and not DFT, 2 runs (169 atoms): 5 to 6 s each on one shared H100.", "r²SCAN relaxation and single point, in our DFT code, 7 runs (168 to 169 atoms): 215 to 807 s each on 8 vCPUs (AMD EPYC, Intel Xeon).", "single points in HSE06, DD-PBE0, HISS, with the search for lower states, in our DFT code, 2 runs (169 atoms): 56 to 67 s each on one H100.", "HSE06 relaxation and single point, in our DFT code, 2 runs (169 atoms): 26 to 30 s each on one H100.", "r²SCAN force constants by finite differences, in our DFT code, 3 runs (169 atoms): 213 to 850 s each on 8 vCPUs (AMD EPYC, Intel Xeon).", "rough r²SCAN relaxations of a search, in our DFT code, 28 runs (168 to 169 atoms): 149 to 2,831 s each on 4 vCPUs (AMD EPYC, Intel Xeon).", "single points in HSE06, DD-PBE0, HISS, with the search for lower states, in our DFT code, 2 runs (168 to 169 atoms): 45 to 49 s each on one H200.", "HSE06 relaxation and single point, in our DFT code, 2 runs (168 to 169 atoms): 22 to 27 s each on one H200.", "the molecule H₂ in each method, in our DFT code (2 atoms): 47 s on one H200.", "single points in r²SCAN, HSE06, DD-PBE0, HISS, with the search for lower states, in our DFT code (168 atoms): 135 s on one H200.", "single points in HSE06, with the search for lower states, in our DFT code (168 atoms): 37 s on one H200."]}